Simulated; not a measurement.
{"material": "Pd₂In₃ with Fe on 3 of 8 Pd sites and Sn on 6 of 12 In sites", "family": "alloyed compounds of solder joints and wire bonds", "design": {"compound": "Pd2In3", "pad_additive": "Fe", "pad_percent": 40, "solder_additive": "Sn", "solder_percent": 50}, "formula": "Pd5Fe3In6Sn6", "started_from": "a structure of the plain compound from a list of calculated crystals, which a learned potential may have relaxed", "space_group_of_that_start": "P-3m1", "method": "r²SCAN, at 0 K, with the cell and atoms relaxed and without spin–orbit coupling", "check_against_measurements": {"summary": "For plain compounds the change of volume passed its check against diffraction, where differences between two missed by 1.6 percentage points (root mean square, 106 crystals), or 2.1 for those of Fe and Co (19). So did an additive's effect on it in alloys without Fe or Co, missing by 0.8 in 10 series. The heat was compared with calorimetry on 52 crystals, and on 11 additions, whose effects it missed by 3.7 kJ for each mole of atoms, against a bar of 2.5, and the energy above rivals is unchecked.", "properties": {"change of volume": {"bar": "missed, with an error in an additive's effect of 1.01 percentage points in alloys with Fe or Co, the only ones that missed, against a bar of 1 and 1.7 for predicting no change", "least_change_taken_as_resolved": "2.2 percentage points"}, "heat of reaction": {"bar": "missed, with an error in a change of 11 kJ for each mole of atoms, against a bar of 8 and 27 for predicting no change", "least_change_taken_as_resolved": "11.1 kJ/mol of atoms"}}}, "warnings": "The compound is in the lowest of the ordered structures that were tried, which isn't always the one that is known, and it may form only when hot or under pressure. Most measured compounds of Cu, Ni, Fe and Co give out more heat than is calculated, so a positive heat needn't mean that one doesn't form. The rivals are the elements and a list of binary compounds, calculated in the same way, with no solid solutions or ternary compounds. Phonons aren't tested.", "volume_change_on_forming_from_the_solid_elements_percent": -7.22, "heat_of_formation_kJ_per_mole_of_atoms": -21.85, "energy_above_its_rivals_kJ_per_mole_of_atoms": 12.08, "rivals_lowest_mixture_by_shares_of_the_atoms": {"Fe": 0.15, "Sn": 0.057, "Pd3In7": 0.429, "PdSn2": 0.364}, "largest_move_of_an_atom_on_relaxing_angstrom": 0.3, "largest_strain_of_the_cells_shape_percent": 1.6, "passes_the_test_of_stability": false, "test_of_stability": "On relaxing, no atom moves by over 0.6 Å and the cell's shape strains by at most 12%. The crystal also lies at most 5 kJ for each mole of atoms above its rivals, or, if the compound without additives already lies above its own rivals, at most 5 kJ more than that.", "volume_cubic_angstrom_per_atom": 20.083, "density_g_per_cm3": 8.685, "structure_before_relaxing": {"cell_angstrom": [[7.0727, 0.0, 0.0], [2.7895, 6.4994, 0.0], [2.8555, 1.8818, 8.3119]], "symbols": ["In", "In", "Sn", "Pd", "Pd", "Sn", "In", "Sn", "Fe", "Fe", "Sn", "In", "Sn", "Pd", "Pd", "In", "Sn", "In", "Pd", "Fe"], "fractional_positions": [[0.0, -0.0, 0.5], [0.84466, 0.51132, 0.911], [0.15534, 0.48868, 0.589], [0.09231, 0.75898, 0.78718], [0.90769, 0.24102, 0.71282], [0.0, 0.0, 0.0], [0.84466, 0.51132, 0.411], [0.15534, 0.48868, 0.089], [0.09231, 0.75898, 0.28718], [0.90769, 0.24102, 0.21282], [0.5, 0.5, 0.25], [0.34466, 0.01132, 0.661], [0.65534, 0.98868, 0.339], [0.59231, 0.25898, 0.53718], [0.40769, 0.74102, 0.46282], [0.5, 0.5, 0.75], [0.34466, 0.01132, 0.161], [0.65534, 0.98868, 0.839], [0.59231, 0.25898, 0.03718], [0.40769, 0.74102, 0.96282]]}, "structure_after_relaxing": {"cell_angstrom": [[7.1961, -0.0256, 0.0964], [2.8139, 6.6288, 0.0387], [3.0102, 1.9118, 8.4481]], "symbols": ["In", "In", "Sn", "Pd", "Pd", "Sn", "In", "Sn", "Fe", "Fe", "Sn", "In", "Sn", "Pd", "Pd", "In", "Sn", "In", "Pd", "Fe"], "fractional_positions": [[0.00184, 0.00425, 0.49312], [0.82808, 0.51778, 0.91077], [0.15673, 0.49754, 0.57959], [0.0845, 0.76158, 0.78242], [0.90509, 0.23956, 0.71297], [-0.00356, 0.01065, -0.00152], [0.85644, 0.50373, 0.40799], [0.14646, 0.48697, 0.08031], [0.12863, 0.74004, 0.2649], [0.90864, 0.24378, 0.20804], [0.52122, 0.49538, 0.24892], [0.34112, 0.01064, 0.66983], [0.68008, 0.98108, 0.34209], [0.58506, 0.26534, 0.54487], [0.41763, 0.75074, 0.46308], [0.50278, 0.51162, 0.75321], [0.33476, 0.01199, 0.16795], [0.64483, 0.98307, 0.83884], [0.58611, 0.24843, 0.04079], [0.37355, 0.73584, 0.99183]]}, "additives_sites": "One ordered arrangement, the lowest that the learned potential PET-MAD found on relaxing candidates. It also gave the starting volume.", "moments_from_a_parallel_start_bohr_magnetons": [-0.02, -0.02, -0.03, -0.03, -0.03, -0.02, -0.03, -0.03, 2.62, 2.38, -0.03, -0.01, -0.02, -0.02, -0.02, -0.02, -0.02, -0.02, -0.01, 2.61], "run_times": ["search of arrangements with the learned potential PET-MAD (20 atoms): 107 s on 16 vCPUs (Intel Xeon).", "r²SCAN relaxation of the cell, 2 runs (20 atoms): 4,422 to 4,918 s each on 16 vCPUs (Intel Xeon).", "r²SCAN relaxation of the cell, 2 runs (20 atoms): 2,750 to 4,095 s each on 60 vCPUs (Intel Xeon)."]}